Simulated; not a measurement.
{"formula": "CaB4O7", "space_group": "Pmn2_1", "property": "point defect", "of": {"defect": "Be on B's site", "site": ["B", "4b", 0.2493, 0.8218, 0.0164]}, "method": {"name": "HSE06 supercell at one k-point, with the atoms held where r²SCAN left them after a search in PBEsol, and corrected for its size", "program": "VASP 6.6.1, with our DFT code for the band gap and the permittivities, and pydefect 0.10.1 for the correction", "known_error": "Only two deep acceptors' levels were checked, which were 0.06 and 0.13 eV deeper than measured; it binds localised holes less deeply than our study in r²SCAN, by up to 2 eV in the widest gaps."}, "notes": ["Charges from +1 to −1 were calculated, in a supercell of 120 atoms whose images lie 9.5 Å apart. There, at one mean-value k-point, away from Γ, VASP relaxed eleven defect structures with PBEsol, and then, with r²SCAN, the best at each charge that the defect held. A relaxation stops, often at its first step in the second functional, once it is predicted to gain under 4 meV more in the first or 8 meV in the second, and that gain is counted. One that runs out of steps may have up to 50 meV left. The size correction (after Kumagai and Oba) uses a static permittivity of 9.9 to 13.5 by axis. Of two sites it is on the one that is lowest at a charge of −1, by 0.45 eV in PBEsol. Its other charges were started only there, and on another site its levels may differ.", "Only the nearest neighbours are listed, so longer bonds may be left out.", "The remaining notes are on the crystal's structure and ground state.", "A real form can lie above another if it is made at high pressure or temperature. DFT can also misrank two forms, as r²SCAN puts rutile above anatase, and hcp Co above bcc.", "The gap in r²SCAN is typically 20 to 30% too narrow, by our tests."], "caution": "Some of these results are doubtful; see the notes after them.", "values": {"host_band_gap_eV": 8.59, "stable_charges": [0, -1], "further_charges_may_be_stable": true, "transition_levels": [{"charges": "0/-1", "above_valence_band_eV": 0.96, "below_conduction_band_eV": 7.63}]}, "structure": {"cell": {"a": 10.583, "b": 4.367, "c": 4.192}, "sites": [["Ca", "2a", 0, 0.1955, 0], ["B", "4b", 0.1206, 0.6731, 0.4933], ["B", "4b", 0.2493, 0.8218, 0.0164], ["O", "2a", 0, 0.7831, 0.6033], ["O", "4b", 0.1336, 0.7229, 0.1529], ["O", "4b", 0.1378, 0.3522, 0.5704], ["O", "4b", 0.2251, 0.8629, 0.6571]], "relaxed_in": "r²SCAN", "starting_structure": "a calculated one from the Materials Project"}, "ground_state": {"method": "r²SCAN", "program": "our DFT code", "energy_above_hull_meV_per_atom": 6, "magnetic_order": "none"}, "notes_on_the_results": {"notes": ["VASP then ran HSE06 on two of the defect's structures and on the perfect cell, with the atoms held. Those are the states that were stable in r²SCAN or might become so, and the hybrid hasn't tested any other charge. The valence-band top is the perfect cell's highest level, moved by r²SCAN's step from its k-point to the true top, and the gap of 8.6 eV is HSE06's by our DFT code.", "As the Fermi level rises through the gap, the defect's charge goes from 0 to −1. (0/−1) lies 0.96 eV above the valence-band top and 7.63 eV below the conduction-band bottom. No positive state was found to be stable in the gap (but no starting structure put a second hole into the first one's distortion).", "Counting from the valence-band top, the study from r²SCAN's energies, in the same gap, has (0/−1) at 1.77 eV. That study's energy at a charge of 0 isn't plain r²SCAN's, whose self-interaction tends to spread a carrier. The trapped hole's energy is taken from its orbital, as calculated in the same structure without that carrier.", "At a charge of −1, it has 4 O at 1.55 to 1.65 Å, where B had 4 O at 1.42 to 1.54 Å. At a charge of 0, with one unpaired electron and 66% of the atoms' spin on one O, it has 4 O at 1.53 to 1.63 Å, where B had 4 O at 1.42 to 1.54 Å.", "With self-interaction taken out, the study in r²SCAN traps a hole 1.77 eV from the valence-band top, at a charge of 0. Methods can differ by half an eV or more on such a carrier, even on one structure.", "HSE06 often makes so wide a gap too narrow, by a few tenths of an eV or, in the widest, by over 2 eV, so levels may lie further from one edge or both than is given, and one just inside the true gap may be missed.", "The remaining notes are on the crystal's structure and ground state.", "The crystal lies 6 meV per atom above another structure of this formula, one from the Materials Project in space group P2_1/c."]}, "run_times": {"this_property": ["Our DFT code, r²SCAN single point (24 atoms, 60 k-points): 12 s on 4 vCPUs (AMD EPYC).", "Our DFT code, HSE06 single point with band energies (24 atoms, 36 k-points, bands at 2 k-points): 41 s on 16 vCPUs (AMD EPYC).", "Our DFT code, r²SCAN single point with band energies (24 atoms, 147 k-points, bands at 4 k-points): 20 s on 4 vCPUs (AMD EPYC).", "Our DFT code, r²SCAN DFPT Γ-point phonons, permittivity and Born charges with their ground state (24 atoms, 60 k-points, further k-points of its own for the field's response): 46 s on 16 vCPUs (AMD EPYC).", "pydefect, finite-size charge corrections, 21 runs: 2 to 6 s each on 4 vCPUs (AMD EPYC), summing to 59 s.", "Its runs, timed or not, include those on the perfect crystal, and the semilocal search for the defect's structures."]}}